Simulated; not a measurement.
{"formula": "Ca4Al6O12(SO4)", "space_group": "I-43m", "property": "Bader charges", "method": {"name": "r²SCAN, with Bader's analysis of the density", "program": "our DFT code", "known_error": "In our tests on over 100 crystals, our DFT code's and VASP's mean charges of an element differed by 0.01 e in the median, and by about 0.3 e at most, in perchlorates, where our DFT code's match a calculation with all the electrons."}, "notes": ["Sites are numbered by element in the order of the structure's list, and are given only where an element's atoms differ by 0.05 e or more.", "A Bader charge is not an oxidation state: in a salt it's usually smaller, and in an alloy it also counts how the atoms share the space.", "Our own script averages the atoms' charges, and gives any maximum of the density on a bond between two like atoms of a non-metal or metalloid to those atoms.", "The remaining notes are on the crystal's structure and ground state.", "The gap in r²SCAN is typically 20 to 30% too narrow, by our tests."], "structure": {"cell": {"a": 9.328}, "sites": [["Ca", "8c", 0.2356, 0.2356, 0.2356], ["Al", "12d", 0.25, 0.5, 0], ["S", "2a", 0, 0, 0], ["O", "8c", 0.0918, 0.0918, 0.0918], ["O", "24g", 0.157, 0.157, 0.5372]], "relaxed_in": "r²SCAN", "starting_structure": "a calculated one from the Alexandria database"}, "values": {"mean_charges_e": {"Ca": 1.66, "Al": 2.57, "S": 4.09, "O": -1.63}, "charges_of_unlike_sites_e": {"O1": -1.46, "O2": -1.69}, "mean_basin_volumes_Å3": {"Ca": 14.1, "Al": 3.5, "S": 3.7, "O": 20.1}}, "ground_state": {"method": "r²SCAN", "program": "our DFT code", "energy_above_hull_meV_per_atom": 53, "magnetic_order": "none"}, "notes_on_the_results": {"notes": ["The remaining notes are on the crystal's structure and ground state.", "Another structure of this formula, one from the Materials Project in space group Aem2, lies 43 meV per atom below the crystal."]}, "run_times": {"this_property": ["Our DFT code, r²SCAN single point with Bader charges (27 atoms, 5×5×5 k-mesh): 33 s on 4 vCPUs (AMD EPYC)."]}}